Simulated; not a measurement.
{"formula": "GeS2", "space_group": "P2_1/c", "property": "electronic permittivity and Born charges", "method": {"name": "HSE06 perturbation theory, with the ions held, on the structure from r²SCAN+rVV10", "program": "dft", "known_error": "In our tests of HSE06 on 19 crystals without moments, the electronic permittivity was typically 2% from the measured one, and at worst 35% too low."}, "notes": ["Those differ slightly, which adds to the error of any difference between the runs, and can by itself fail a check.", "The indices and the reflectance, at normal incidence, hold well below the gap and above the vibrations, and the polarisability is by Clausius and Mossotti's relation. A single permittivity is a mean over directions, and the single index and the reflectance follow from the mean electronic permittivity. The principal indices are listed lowest first, and the birefringence is their spread.", "Tensors have x along a and y in the plane of a and b, and a Born tensor is that of the atom at its site's listed position, with a row for each direction of the field. An element's sites are numbered in the structure's order.", "The structure's stability wasn't tested in HSE06.", "The remaining notes are on the crystal's structure and ground state.", "A real form can lie above another if it is made at high pressure or temperature. DFT can also misrank two forms, as r²SCAN puts rutile above anatase, and hcp Co above bcc.", "The gap in r²SCAN+rVV10 is typically 20 to 30% too narrow, by our tests."], "caution": "Some of these results are doubtful; see the notes after them.", "structure": {"cell": {"a": 6.719, "b": 16.122, "c": 11.445, "beta": 90.79}, "sites": [["Ge", "4e", 0.1576, 0.1527, 0.279], ["Ge", "4e", 0.1734, 0.6925, 0.7761], ["Ge", "4e", 0.329, 0.1516, 0.7208], ["Ge", "4e", 0.3399, 0.5026, 0.7045], ["S", "4e", 0.0731, 0.1691, 0.5998], ["S", "4e", 0.1686, 0.6772, 0.2133], ["S", "4e", 0.1763, 0.6091, 0.622], ["S", "4e", 0.2213, 0.0364, 0.3779], ["S", "4e", 0.2727, 0.1129, 0.1053], ["S", "4e", 0.3293, 0.2442, 0.8633], ["S", "4e", 0.3332, 0.0257, 0.8006], ["S", "4e", 0.4202, 0.6677, 0.9019]], "relaxed_in": "r²SCAN+rVV10", "starting_structure": "a measured one from the Crystallography Open Database"}, "values": {"electronic_permittivity": 4.42, "refractive_index": 2.1, "principal_refractive_indices": [1.923, 2.15, 2.225], "birefringence": 0.302, "reflectance_below_the_gap": 0.126, "electronic_polarisability_Å3_per_formula_unit": 9.86, "electronic_permittivity_tensor": [[4.62, 0, -0.06], [0, 4.95, 0], [-0.06, 0, 3.7]], "born_charges_e": [{"site": "Ge1", "mean": 2.55, "tensor": [[2.69, 0.02, 0.03], [-0.84, 3.44, 0.82], [-0.06, 0.26, 1.51]]}, {"site": "Ge2", "mean": 2.6, "tensor": [[3.31, -1.02, -0.3], [-0.2, 3.04, 0.29], [-0.17, -0.17, 1.45]]}, {"site": "Ge3", "mean": 2.61, "tensor": [[3.18, -0.89, -0.18], [-0.22, 3.08, 0.14], [0.06, 0.09, 1.59]]}, {"site": "Ge4", "mean": 2.52, "tensor": [[2.71, -0.05, 0.04], [0.97, 3.59, -0.77], [-0.21, -0.03, 1.28]]}, {"site": "S1", "mean": -1.4, "tensor": [[-2.35, 0.32, 0.12], [0.16, -0.97, -0.08], [0.08, -0.15, -0.89]]}, {"site": "S2", "mean": -1.31, "tensor": [[-1.57, -0.6, -0.05], [-0.66, -1.79, -0.19], [0.01, -0.24, -0.58]]}, {"site": "S3", "mean": -1.35, "tensor": [[-1.25, 0.68, 0.07], [0.39, -2.04, -0.22], [0.03, -0.17, -0.76]]}, {"site": "S4", "mean": -1.13, "tensor": [[-0.77, 0.18, 0.14], [0.54, -1.71, -0.3], [0.14, -0.03, -0.9]]}, {"site": "S5", "mean": -1.1, "tensor": [[-0.8, 0.25, 0.15], [0.61, -1.77, -0.34], [0.14, -0.06, -0.74]]}, {"site": "S6", "mean": -1.31, "tensor": [[-1.23, 0.64, 0.03], [0.43, -2.05, -0.19], [-0.09, -0.26, -0.66]]}, {"site": "S7", "mean": -1.33, "tensor": [[-1.57, 0.51, -0.07], [0.67, -1.8, 0.29], [0.06, 0.2, -0.62]]}, {"site": "S8", "mean": -1.35, "tensor": [[-2.35, 0.31, 0.02], [0.09, -1.02, -0.01], [0.01, 0.02, -0.68]]}]}, "measured": ["Measured on GeS2 (amorphous): refractive index 2.1635 (at 532 nm).", "Measured on GeS2 (amorphous): refractive index 2.2 (at 589 nm)."], "ground_state": {"method": "r²SCAN+rVV10", "program": "dft", "energy_above_hull_meV_per_atom": 8, "magnetic_order": "none"}, "notes_on_the_results": {"notes": ["The field's k-mesh was a little too coarse. So HSE06's response is corrected by two thirds of the change that r²SCAN shows from that mesh to a converged one, since HSE06's electronic permittivity changed by about that share in our tests. Uncorrected, the mean electronic permittivity is 4.34.", "Light that passes straight through the layers has indices of 2.149 and 2.225, which differ by 0.076.", "The remaining notes are on the crystal's structure and ground state.", "The crystal lies 8 meV per atom above another structure of this formula, a measured one (COD 1528803) in space group I-42d, whose strongest bonds, judged by their lengths, form a three-dimensional network."]}, "run_times": {"this_property": ["HSE06 single point (48 atoms, 4 k-points): 55 s on 16 vCPUs (AMD EPYC).", "HSE06 DFPT permittivity and Born charges with their ground state (48 atoms, 4 k-points): 51 min on 32 vCPUs (AMD EPYC).", "r²SCAN DFPT permittivity and Born charges with their ground state (48 atoms, 4 k-points): 6.5 min on 16 vCPUs (AMD EPYC).", "r²SCAN DFPT permittivity and Born charges with their ground state (48 atoms, 16 k-points, further k-points of its own for the field's response): 3.8 min on 16 vCPUs (AMD EPYC).", "Together these used 30 vCPU-hours."]}}